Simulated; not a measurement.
{"formula": "WO(SO4)2", "space_group": "P2_1/c", "property": "electronic permittivity and Born charges", "method": {"name": "HSE06 perturbation theory, with the ions held, on the structure from r²SCAN+rVV10", "program": "dft", "known_error": "In our tests of HSE06 on 19 crystals without moments, the electronic permittivity was typically 2% from the measured one, and at worst 35% too low."}, "notes": ["The indices and the reflectance, at normal incidence, hold well below the gap and above the vibrations, and the polarisability is by Clausius and Mossotti's relation. A single permittivity is a mean over directions, and the single index and the reflectance follow from the mean electronic permittivity. The principal indices are listed lowest first, and the birefringence is their spread.", "Tensors have x along a and y in the plane of a and b, and a Born tensor is that of the atom at its site's listed position, with a row for each direction of the field. An element's sites are numbered in the structure's order.", "The structure's stability wasn't tested in HSE06.", "The values leave out spin–orbit coupling.", "The remaining notes are on the crystal's structure and ground state.", "In a wide-gap oxide of Ti, V, Nb, Ta, Mo or W, the gap in r²SCAN+rVV10 is typically 0 to 15% below the measured edge of absorption, by our tests.", "With spin–orbit coupling a gap in r²SCAN+rVV10 is usually too narrow, so it needn't be nearer the real one than the gap without."], "caution": "The crystal's structure or ground state is in some doubt; see the notes after the results.", "structure": {"cell": {"a": 7.429, "b": 11.686, "c": 8.97, "beta": 124.24}, "sites": [["W", "4e", 0.1699, 0.1476, 0.2518], ["S", "4e", 0.0477, 0.6725, 0.0868], ["S", "4e", 0.3146, 0.5255, 0.6395], ["O", "4e", 0.0295, 0.7489, 0.7127], ["O", "4e", 0.059, 0.0683, 0.3919], ["O", "4e", 0.1152, 0.2124, 0.6032], ["O", "4e", 0.1481, 0.5925, 0.484], ["O", "4e", 0.2535, 0.5203, 0.7778], ["O", "4e", 0.2592, 0.6577, 0.1283], ["O", "4e", 0.2733, 0.1023, 0.0912], ["O", "4e", 0.4043, 0.1962, 0.4315], ["O", "4e", 0.4703, 0.0621, 0.7884]], "relaxed_in": "r²SCAN+rVV10", "starting_structure": "a measured one from the Crystallography Open Database"}, "values": {"electronic_permittivity": 2.71, "refractive_index": 1.65, "principal_refractive_indices": [1.62, 1.621, 1.695], "birefringence": 0.075, "reflectance_below_the_gap": 0.06, "electronic_polarisability_Å3_per_formula_unit": 13.9, "electronic_permittivity_tensor": [[2.77, 0, -0.12], [0, 2.62, 0], [-0.12, 0, 2.73]], "born_charges_e": [{"site": "W", "mean": 4.56, "tensor": [[4.35, 0.02, -0.37], [-0.3, 4.43, 0.7], [-0.5, -0.17, 4.91]]}, {"site": "S1", "mean": 3.73, "tensor": [[3.93, 0.17, -1.22], [0.17, 2.74, -1.66], [-0.54, -0.67, 4.51]]}, {"site": "S2", "mean": 3.5, "tensor": [[3.4, 0.44, 0.53], [0.73, 3.74, -1.32], [0.54, -0.84, 3.37]]}, {"site": "O1", "mean": -1.35, "tensor": [[-1.85, 0.16, 0.73], [0.38, -0.92, -0.25], [0.93, 0.01, -1.29]]}, {"site": "O2", "mean": -1.33, "tensor": [[-1.86, 0.14, 0.66], [0.39, -1.0, -0.25], [0.87, -0.1, -1.14]]}, {"site": "O3", "mean": -1.84, "tensor": [[-0.74, 0.47, 0.65], [0.06, -1.86, -1.73], [0, -1.52, -2.92]]}, {"site": "O4", "mean": -1.73, "tensor": [[-1.19, 0.31, -0.71], [0.51, -1.55, 1.39], [-0.95, 0.96, -2.46]]}, {"site": "O5", "mean": -1.23, "tensor": [[-1.12, -0.53, 0.25], [-0.66, -1.61, 0.38], [0.33, 0.21, -0.96]]}, {"site": "O6", "mean": -1.03, "tensor": [[-1.53, 0.12, 0.01], [0.12, -0.67, 0.24], [-0.06, 0.1, -0.9]]}, {"site": "O7", "mean": -1.28, "tensor": [[-1.17, 0.4, 0.32], [0.63, -1.75, -0.32], [0.23, -0.13, -0.9]]}, {"site": "O8", "mean": -0.92, "tensor": [[-0.79, -0.21, -0.48], [-0.21, -0.64, -0.4], [-0.45, -0.32, -1.32]]}, {"site": "O9", "mean": -1.08, "tensor": [[-1.43, 0.27, -0.36], [0.38, -0.9, -0.07], [-0.38, 0.04, -0.9]]}]}, "ground_state": {"method": "r²SCAN+rVV10", "program": "dft", "energy_above_hull_meV_per_atom": 0, "magnetic_order": "none"}, "notes_on_the_results": {"notes": ["Light that passes straight through the layers has indices of 1.620 and 1.689, which differ by 0.069.", "The remaining notes are on the crystal's structure and ground state.", "The ground state's band edges weren't searched for again with spin–orbit coupling, so its gap with that may be too wide."]}, "run_times": {"this_property": ["HSE06 single point (48 atoms, 4 k-points): 17 s on 16 vCPUs (AMD EPYC).", "HSE06 DFPT permittivity and Born charges with their ground state (48 atoms, 4 k-points, further k-points of its own for the field's response): 2.8 min on 16 vCPUs (AMD EPYC).", "Together these used 50 vCPU-minutes."]}}